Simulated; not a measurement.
{"formula": "BaAl2TeO6", "space_group": "C2/c", "property": "elastic stiffness", "method": {"name": "r²SCAN, from the stresses under strains of about 1% with the atoms relaxed, at 0 K", "program": "dft", "known_error": "In our tests of r²SCAN on semiconductors and insulators without moments, the bulk modulus was typically 6% from the measured one (167 crystals), and the shear modulus 4%, mostly too high (57)."}, "notes": ["The constants are the independent ones, in Voigt's notation, with x along a and y in the plane of a and b.", "The first three moduli are a polycrystal's, as Hill's means of Reuss's and Voigt's bounds, and they give the sound speeds and the Debye temperature. The hydrostatic bulk modulus is a single crystal's, in the limit of zero pressure. The minimum conductivity is Cahill's estimate of what vibrations alone would carry in the same solid fully disordered, at high temperature, and isn't the crystal's.", "An elastically stable crystal can still have unstable vibrations.", "The values leave out spin–orbit coupling.", "The remaining notes are on the crystal's structure and ground state.", "The gap in r²SCAN is typically 20 to 30% too narrow, by our tests."], "values": {"bulk_modulus_GPa": 66.3, "shear_modulus_GPa": 41.0, "young_modulus_GPa": 102, "poisson_ratio": 0.24, "elastically_stable": true, "elastic_constants_GPa": {"C11": 104, "C12": 48.3, "C13": 45.9, "C22": 74.1, "C23": 36.5, "C33": 202, "C44": 37.2, "C55": 51.5, "C66": 62.3, "C15": 18.7, "C25": -3.4, "C35": 26.1, "C46": -4.6}, "density_g_per_cm3": 4.61, "hydrostatic_bulk_modulus_GPa": 61.3, "bulk_modulus_bounds_GPa": [61.3, 71.3], "shear_modulus_bounds_GPa": [35.1, 46.8], "universal_anisotropy_index": 1.8, "bulk_over_shear_modulus": 1.62, "young_moduli_along_x_y_z_GPa": [63.5, 46.5, 167], "linear_compressibilities_along_x_y_z_per_TPa": [4.7, 9.06, 2.56], "longitudinal_sound_speed_km_per_s": 5.12, "transverse_sound_speed_km_per_s": 2.98, "mean_sound_speed_km_per_s": 3.31, "debye_temperature_K": 400, "minimum_lattice_thermal_conductivity_W_per_m_K": 1.0}, "structure": {"cell": {"a": 10.567, "b": 10.021, "c": 5.891, "beta": 106.76}, "sites": [["Ba", "4e", 0, 0.1487, 0.25], ["Al", "8f", 0.2286, 0.0913, 0.809], ["Te", "4e", 0, 0.6423, 0.25], ["O", "8f", 0.1098, 0.3489, 0.1002], ["O", "8f", 0.1168, 0.2276, 0.6886], ["O", "8f", 0.1898, 0.0115, 0.0504]], "relaxed_in": "r²SCAN", "starting_structure": "a calculated one from the Alexandria database"}, "ground_state": {"method": "r²SCAN", "program": "dft", "energy_above_hull_meV_per_atom": 96, "magnetic_order": "none"}, "run_times": {"this_property": ["r²SCAN relaxation in a fixed cell for the elastic constants, 9 runs (20 atoms, 60 k-points): from 6 s (3 steps) to 38 s (7 steps) on 16 vCPUs, summing to 3.5 min."]}}